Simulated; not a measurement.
{"formula": "LaSn2", "space_group": "Cmmm", "property": "surface energy and work function", "of": {"face": "(0 0 1)", "termination": "half a plane of Sn, with La2Sn at 2.33 Å beneath it as cut"}, "method": {"name": "r²SCAN on a slab", "program": "dft", "known_error": "In our r²SCAN tests, work functions were 0.2 eV too low on average and up to 0.7 (37 faces of 16 crystals), and five elements' mean surface energies within 21% of measurement; compounds' are untested."}, "notes": ["The surface stress is rough: in our test on one face of a metal, it went from 0.8 to 1.9 N/m with the mesh and the thickness.", "The cut leaves half of one plane on each side, and a face that ends in a whole plane can have very different values.", "The cut breaks 20.9 La–Sn (3.35 to 3.64 Å) and 10.5 Sn–Sn (2.99 to 3.25 Å) bonds per nm², for the two new faces together.", "The slab is bare and stoichiometric. A learned potential (PET-OMat) chose its cut and starting positions, from which r²SCAN relaxed it. A reconstruction may have been missed, and no other thickness was tried.", "The values leave out spin–orbit coupling."], "caution": "Some of these results are doubtful; see the notes after them.", "structure": {"cell": {"a": 4.518, "b": 16.908, "c": 4.665}, "sites": [["La", "4i", 0, 0.3575, 0], ["Sn", "2a", 0, 0, 0], ["Sn", "2c", 0.5, 0, 0.5], ["Sn", "4j", 0, 0.1919, 0.5]], "relaxed_in": "r²SCAN", "starting_structure": "a calculated one from the Materials Project", "slab": {"atoms": 36, "thickness_A": 14.0, "surface_cell": {"a": 4.52, "b": 16.91, "gamma": 90.0}}}, "values": {"surface_energy_J_per_m2": 1.0, "work_function_eV": 3.84, "tensile_surface_stress_averaged_over_directions_N_per_m": 0.1, "outer_atoms_move_out_from_slab_middle_A": {"Sn": {"least": -0.19, "greatest": 0.75}}}, "ground_state": {"method": "r²SCAN", "program": "dft", "energy_above_hull_meV_per_atom": 15, "magnetic_order": "none"}, "notes_on_the_results": {"notes": ["Relaxing forms new Sn–Sn bonds of 3.02 Å in place of severed ones.", "It moves Sn atoms by up to 1.3 Å, so the values are of a face that has rearranged, and may no longer end as it was cut.", "Another cut of this face gives 1.03 J/m², as the mean of its two sides.", "Another cut of this face gives 1.0 J/m²."]}, "run_times": {"this_property": ["The learned potential PET-OMat, first guess at the structure, which DFT may not use (6 atoms): 9 s on 4 vCPUs (AMD EPYC).", "The learned potential PET-OMat, screening and relaxations of candidate slabs, 3 runs (at most 112 atoms): from 40 s (1 face) to 3.0 min (14 faces) on 16 vCPUs (Intel Xeon), summing to 4.4 min.", "r²SCAN relaxation in a fixed cell, 6 runs (cell with vacuum): from 19 s (12 atoms, 64 k-points, 6 steps) to 2.6 min (36 atoms, 24 k-points, 12 steps) on 16 vCPUs (AMD EPYC), summing to 9.5 min.", "r²SCAN single point, 11 runs: from 17 s (12 atoms, 144 k-points, cell with vacuum) to 97 s (48 atoms, 48 k-points, cell with vacuum) on 16 vCPUs (AMD EPYC), summing to 8.8 min.", "Together these used 6.1 vCPU-hours.", "These runs were for 6 cuts of its faces together."]}}